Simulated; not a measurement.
{"material": "ZrCu₅ on AlGaAs₂(001)", "family": "metallic compounds on III–V and II–VI semiconductors", "design": {"semiconductor": "AlGaAs2", "face": "(001)", "contact": "ZrCu5"}, "name": "ZrCu₅ on AlGaAs₂(001)", "semiconductor": "AlGaAs2", "semiconductor_face": "(001)", "contact": "ZrCu5", "contact_structure": "relaxed from COD 1524372", "contact_space_group": "F-43m", "spin": "none, so any magnetic order is left out", "terminating_element": null, "segregated_element": null, "method": "Periodic cells of alternating semiconductor and contact, each with two interfaces and its own orientation of the contact, which takes the strain. The learned potential PET-MAD chose each cell's endings and arrangement. Our DFT code then relaxed all but the semiconductor's middle in r²SCAN (PAW, 480 eV). A barrier joins r²SCAN's Fermi level to the bulk's HSE06 band edges through the electrostatic potential in that middle, with spin–orbit coupling in the valence edge. It and the interface energy are means of the cell's two interfaces. The interface energy is against the bulk semiconductor and the strained contact, whose strain energy is the learned potential's, at the chemical potentials given, which are in the middle of any range that is left free, and against the pure element for any added atoms. That with no reservoir has each cell at the potentials that favour it least, of those that the two crystals allow with the difference between the two mixed elements held as given. A relaxation has settled once its forces are under 0.12 eV/Å and the next step promises under 0.03 eV, or once they are under 0.35 eV/Å and two steps have gained under 0.03 eV.", "check_against_measurements": {"summary": "This method failed its comparison with measurements on such contacts. Against 47 published barriers of cleanly laid contacts on III–V crystals, nearly all pure metals and two on an antimony-covered face, it was 0.30 eV off (root mean square), and 0.19 eV too low on average. The difference between two contacts on one crystal was 0.22 eV off, which is worse than the 0.17 eV of predicting none, though the difference between two semiconductors under one metal did beat that. These compounds, the ordered alloys and interface energies are unchecked. So these values are this method's, and aren't known to be a real contact's.", "properties": {}}, "notes": ["arsenic's chemical potential is against its layers as r²SCAN relaxed them, which lie much further apart than in grey arsenic", "every interface is clean and at 0 K; the search lets the outer 3 to 4 Å of each crystal mix, which for a reactive metal can take up most or all of the contact, as that may be only 11 Å thick", "the search is short and can miss the lowest arrangement, and the barriers have no image lowering or band bending", "the k-mesh is shifted to leave out the zone's centre, so states at a band's very edge aren't sampled; a negative barrier means that the Fermi level lies in the band, and its size is rough", "VASP supplied the band edges' small steps from the k-mesh to the true extrema, and the spin–orbit shift", "the two mixed elements' chemical potentials differ as the energies of formation of AlAs and GaAs do, or as nearly as the contact allows", "AlGaAs₂ is an ordered crystal, which stands for the alloy with equal parts", "a parent compound's calculated gap is 0.2 to 0.4 eV too narrow, so this crystal's is probably narrower than the real alloy's"], "caution": "Some of these results are doubtful; see the notes after them.", "electron_barrier_eV": 0.71, "hole_barrier_eV": 1.03, "hse06_band_gap_eV": 1.74, "interface_energy_J_per_m2": 0.47, "interface_energy_with_no_reservoir_J_per_m2": 0.88, "values_are": "means over the cells", "cells_without_a_result": 0, "barrier_standard_error_eV": 0.1, "barrier_standard_error_is": "from the difference between a cell's two interfaces", "chemical_potentials_against_the_elements_eV": {"Al": -0.79, "Ga": -0.45, "As": -0.45, "Zr": -0.41, "Cu": -0.08}, "cells": [{"contact_face": "(111)", "contact_strains_percent": [-0.2, -3.9], "area_angstrom2": 96.7, "formula": "Al24As54Cu74Ga24Zr22", "electron_barrier_eV": 0.68, "hole_barrier_eV": 1.06, "interface_energy_J_per_m2": 0.36, "rough_electron_barriers_at_the_semiconductors_upper_and_lower_faces_from_the_field_in_its_middle_eV": [0.85, 0.51], "k_mesh": [4, 2, 1], "largest_force_eV_per_angstrom": 0.086, "relaxation_settled": true, "thickest_mixed_layer_angstrom": 0.8, "contact_atoms": 96, "contact_atoms_over_3.6_angstrom_from_the_semiconductors": 59, "structure_from_the_learned_potential": {"lattice_angstrom": [[0.0, 8.029, 0.0], [-12.044, -4.015, 0.0], [2.878, -2.542, 37.508]], "species": ["Cu", "Cu", "Cu", "Cu", "Cu", "Cu", "Cu", "Cu", "Cu", "Cu", "Cu", "Cu", "Cu", "Cu", "Cu", "Cu", "Cu", "Cu", "Cu", "Cu", "Cu", "Cu", "Cu", "Zr", "Zr", "Zr", "Zr", "Zr", "Cu", "As", "As", "As", "As", "As", "As", "Al", "Al", "Al", "Al", "Al", "Al", "As", "As", "As", "As", "As", "As", "Ga", "Ga", "Ga", "Ga", "Ga", "Ga", "As", "As", "As", "As", "As", "As", "Al", "Al", "Al", "Al", "Al", "Al", "As", "As", "As", "As", "As", "As", "Ga", "Ga", "Ga", "Ga", "Ga", "Ga", "As", "As", "As", "As", "As", "As", "Al", "Al", "Al", "Al", "Al", "Al", "As", "As", "As", "As", "As", "As", "Ga", "Ga", "Ga", "Ga", "Ga", "Ga", "As", "As", "As", "As", "As", "As", "Al", "Al", "Al", "Al", "Al", "Al", "As", "As", "As", "As", "As", "As", "Ga", "Ga", "Ga", "Ga", "Ga", "Ga", "As", "Zr", "Zr", "As", "As", "As", "As", "As", "Zr", "Zr", "Zr", "Zr", "Zr", "Cu", "Cu", "Cu", "Cu", "Cu", "Cu", "Cu", "Cu", "Cu", "Cu", "Cu", "Cu", "Cu", "Cu", "Cu", "Cu", "Cu", "Cu", "Cu", "Cu", "Cu", "Cu", "Cu", "Cu", "Cu", "Zr", "Zr", "Zr", "Zr", "Zr", "Cu", "Cu", "Cu", "Cu", "Cu", "Cu", "Cu", "Cu", "Cu", "Cu", "Cu", "Cu", "Cu", "Cu", "Cu", "Cu", "Cu", "Cu", "Cu", "Cu", "Cu", "Cu", "Cu", "Cu", "Cu", "Zr", "Zr", "Zr", "Zr", "Zr"], "cartesian_positions_angstrom": [[-5.7, -0.403, -15.289], [-6.953, 5.572, -15.211], [-6.924, 1.621, -15.236], [-4.48, 1.587, -15.144], [-11.659, 1.557, -15.162], [-3.309, 3.639, -15.098], [-9.348, 1.512, -15.127], [-11.714, -2.243, -15.152], [-2.043, 5.709, -15.118], [-4.46, 5.615, -15.177], [-8.186, 3.641, -15.056], [-2.063, 1.623, -14.889], [-0.745, 7.693, -14.866], [-9.364, -2.262, -15.079], [-7.986, -0.442, -14.019], [-10.433, 3.663, -13.963], [-1.076, 3.725, -13.922], [-5.773, 3.537, -13.985], [-10.578, -0.32, -14.026], [-3.235, -0.413, -13.83], [-5.847, 0.867, -13.286], [-3.179, 5.097, -13.092], [-8.319, 5.125, -12.964], [-5.738, -1.853, -12.885], [-3.662, 2.23, -12.565], [-8.251, 2.118, -12.693], [-0.156, 6.014, -12.561], [-12.142, -2.422, -12.572], [-7.973, -0.794, -11.599], [-2.084, -0.026, -11.579], [-6.043, 3.759, -11.523], [-10.136, 3.902, -11.527], [-1.802, 3.925, -11.465], [-10.182, 0.142, -11.563], [-5.793, 0.165, -11.075], [-9.98, -1.98, -10.137], [-2.055, 6.022, -9.998], [-6.064, 5.868, -9.992], [-1.951, 1.907, -9.916], [-10.115, 1.995, -9.892], [-6.0, 2.12, -9.718], [-4.047, 5.967, -8.572], [-8.056, -2.014, -8.591], [-11.954, -2.012, -8.588], [-3.932, 2.033, -8.453], [-0.074, 6.05, -8.52], [-8.092, 2.038, -8.482], [-4.007, -0.039, -7.11], [0.004, 4.012, -7.119], [-3.966, 4.037, -7.045], [-8.036, -0.005, -7.103], [-12.044, -3.988, -7.096], [-8.066, 4.037, -7.065], [-10.038, -0.005, -5.695], [-10.056, 4.022, -5.665], [-6.02, -0.009, -5.701], [-6.021, 4.021, -5.692], [-2.008, -0.001, -5.688], [-1.971, 4.016, -5.662], [-10.037, -2.007, -4.256], [-10.037, 2.007, -4.256], [-6.022, 6.022, -4.256], [-6.022, 2.007, -4.256], [-2.007, 6.022, -4.256], [-2.007, 2.007, -4.256], [-8.029, -2.007, -2.844], [-8.029, 2.007, -2.844], [-4.015, 6.022, -2.844], [-4.015, 2.007, -2.844], [-12.044, 2.007, -2.844], [-12.044, -2.007, -2.844], [-8.029, 0.0, -1.422], [-8.029, 4.015, -1.422], [-4.015, 0.0, -1.422], [-4.015, 4.015, -1.422], [0.0, 0.0, -1.422], [0.0, 4.015, -1.422], [-10.037, 0.0, 0.0], [-10.037, 4.015, 0.0], [-6.022, 0.0, 0.0], [-6.022, 4.015, 0.0], [-2.007, 0.0, 0.0], [-2.007, 4.015, 0.0], [-10.037, -2.007, 1.411], [-10.037, 2.007, 1.411], [-6.022, 6.022, 1.411], [-6.022, 2.007, 1.411], [-2.007, 6.022, 1.411], [-2.007, 2.007, 1.411], [-8.029, -2.007, 2.822], [-8.029, 2.007, 2.822], [-4.015, 6.022, 2.822], [-4.015, 2.007, 2.822], [-12.044, 2.007, 2.822], [-12.044, -2.007, 2.822], [-8.029, 0.0, 4.245], [-8.029, 4.015, 4.245], [-4.015, 0.0, 4.245], [-4.015, 4.015, 4.245], [0.0, 0.0, 4.245], [0.0, 4.015, 4.245], [-10.036, 0.032, 5.696], [-10.036, 4.127, 5.65], [-6.008, -0.071, 5.687], [-6.018, 3.997, 5.677], [-2.012, -0.017, 5.677], [-2.02, 3.943, 5.687], [-10.037, 2.125, 6.986], [-5.931, 1.96, 7.031], [-2.102, 5.974, 7.029], [-5.958, 5.96, 7.151], [-10.039, -1.952, 7.162], [-2.074, 1.946, 7.152], [-0.05, 6.104, 8.322], [-7.983, 2.089, 8.325], [-0.026, 2.038, 8.613], [-8.008, -1.975, 8.612], [-3.96, 5.885, 8.607], [-4.072, 1.871, 8.607], [-11.355, 0.287, 9.739], [-8.717, 0.281, 9.74], [-0.035, 7.89, 9.976], [-7.998, 3.876, 9.975], [-4.414, -0.161, 10.064], [-3.609, 3.853, 10.064], [-10.037, 2.794, 11.086], [-0.503, 2.37, 11.428], [-7.515, -1.643, 11.427], [-10.032, -2.336, 12.117], [-7.255, 1.038, 12.132], [-0.765, 5.049, 12.14], [-2.661, 1.01, 12.193], [-5.36, 5.026, 12.195], [-10.034, 0.428, 12.3], [-7.962, 3.613, 12.758], [-0.061, 7.625, 12.761], [-4.969, -0.244, 12.832], [-3.048, 3.768, 12.832], [-7.63, -0.251, 14.261], [-0.388, 3.761, 14.272], [-11.207, -2.203, 14.309], [-8.857, -2.2, 14.311], [-6.492, 5.747, 14.347], [-1.526, 1.73, 14.349], [-5.317, 3.73, 14.379], [-2.697, -0.289, 14.375], [-1.658, 5.703, 14.404], [-6.362, 1.695, 14.397], [-3.97, 1.769, 14.439], [-4.047, 5.786, 14.436], [-11.22, 1.729, 14.481], [-8.846, 1.73, 14.476], [-10.031, 3.759, 14.513], [-7.626, 3.743, 15.81], [-0.397, 7.752, 15.814], [-5.213, -0.271, 15.814], [-2.806, 3.738, 15.812], [-10.036, -0.245, 15.836], [-0.41, 5.079, 16.376], [-10.035, -2.838, 16.368], [-5.263, 5.114, 16.356], [-2.752, 1.08, 16.356], [-7.61, 1.068, 16.363], [-5.209, 2.426, 16.821], [-2.807, 6.433, 16.83], [-10.033, 2.429, 16.893], [-7.634, -1.574, 16.8], [-0.386, 2.433, 16.806], [-2.8, 2.439, 18.312], [-0.395, 6.461, 18.366], [-7.62, 2.463, 18.348], [-5.22, -1.562, 18.343], [-10.033, -1.549, 18.405], [-4.009, 4.433, 18.341], [-1.582, 0.414, 18.379], [-8.823, 4.462, 18.36], [-6.41, 0.44, 18.356], [-11.232, 0.425, 18.391], [-1.606, 4.435, 18.375], [-11.242, -3.576, 18.374], [-6.438, 4.447, 18.354], [-4.012, 0.412, 18.346], [-8.834, 0.442, 18.377], [-5.204, 2.42, 19.783], [-2.812, 6.407, 19.807], [-10.027, 2.468, 19.807], [-7.644, -1.527, 19.786], [-0.4, 2.429, 19.825], [-2.81, 3.736, 20.299], [-0.346, 7.795, 20.376], [-7.644, 3.852, 20.354], [-5.268, -0.198, 20.334], [-10.008, -0.15, 20.389], [-7.634, 1.157, 20.853], [-5.269, 5.109, 20.772], [-0.341, 5.133, 20.853], [-10.036, -2.89, 20.876], [-2.812, 1.062, 20.776]]}, "structure_relaxed_in_r2scan": {"lattice_angstrom": [[0.0, 8.029, 0.0], [-12.044, -4.015, 0.0], [2.865, -2.578, 37.55]], "species": ["Cu", "Cu", "Cu", "Cu", "Cu", "Cu", "Cu", "Cu", "Cu", "Cu", "Cu", "Cu", "Cu", "Cu", "Cu", "Cu", "Cu", "Cu", "Cu", "Cu", "Cu", "Cu", "Cu", "Zr", "Zr", "Zr", "Zr", "Zr", "Cu", "As", "As", "As", "As", "As", "As", "Al", "Al", "Al", "Al", "Al", "Al", "As", "As", "As", "As", "As", "As", "Ga", "Ga", "Ga", "Ga", "Ga", "Ga", "As", "As", "As", "As", "As", "As", "Al", "Al", "Al", "Al", "Al", "Al", "As", "As", "As", "As", "As", "As", "Ga", "Ga", "Ga", "Ga", "Ga", "Ga", "As", "As", "As", "As", "As", "As", "Al", "Al", "Al", "Al", "Al", "Al", "As", "As", "As", "As", "As", "As", "Ga", "Ga", "Ga", "Ga", "Ga", "Ga", "As", "As", "As", "As", "As", "As", "Al", "Al", "Al", "Al", "Al", "Al", "As", "As", "As", "As", "As", "As", "Ga", "Ga", "Ga", "Ga", "Ga", "Ga", "As", "Zr", "Zr", "As", "As", "As", "As", "As", "Zr", "Zr", "Zr", "Zr", "Zr", "Cu", "Cu", "Cu", "Cu", "Cu", "Cu", "Cu", "Cu", "Cu", "Cu", "Cu", "Cu", "Cu", "Cu", "Cu", "Cu", "Cu", "Cu", "Cu", "Cu", "Cu", "Cu", "Cu", "Cu", "Cu", "Zr", "Zr", "Zr", "Zr", "Zr", "Cu", "Cu", "Cu", "Cu", "Cu", "Cu", "Cu", "Cu", "Cu", "Cu", "Cu", "Cu", "Cu", "Cu", "Cu", "Cu", "Cu", "Cu", "Cu", "Cu", "Cu", "Cu", "Cu", "Cu", "Cu", "Zr", "Zr", "Zr", "Zr", "Zr"], "cartesian_positions_angstrom": [[-5.683, -0.393, -15.253], [-6.944, 5.593, -15.237], [-6.916, 1.631, -15.244], [-4.493, 1.596, -15.145], [-11.639, 1.565, -15.203], [-3.296, 3.641, -15.113], [-9.352, 1.514, -15.2], [-11.706, -2.218, -15.216], [-2.014, 5.721, -15.096], [-4.427, 5.623, -15.193], [-8.174, 3.67, -15.1], [-2.06, 1.63, -14.909], [-0.731, 7.721, -14.889], [-9.356, -2.233, -15.106], [-8.009, -0.407, -14.04], [-10.42, 3.678, -14.01], [-1.055, 3.726, -13.932], [-5.781, 3.532, -13.968], [-10.585, -0.31, -14.032], [-3.216, -0.43, -13.822], [-5.882, 0.884, -13.242], [-3.183, 5.065, -13.1], [-8.318, 5.171, -12.989], [-5.745, -1.838, -12.924], [-3.629, 2.214, -12.628], [-8.229, 2.215, -12.811], [-0.262, 6.078, -12.646], [-12.25, -2.506, -12.657], [-7.926, -0.735, -11.613], [-2.152, -0.019, -11.514], [-5.983, 3.752, -11.516], [-10.175, 3.922, -11.571], [-1.787, 3.904, -11.453], [-10.155, 0.149, -11.612], [-5.676, 0.11, -11.049], [-9.957, -1.956, -10.185], [-2.056, 5.999, -9.975], [-6.101, 5.869, -9.996], [-1.973, 1.936, -9.87], [-10.12, 1.999, -9.958], [-6.018, 2.087, -9.738], [-4.064, 5.948, -8.558], [-8.079, -2.045, -8.563], [-11.942, -2.014, -8.588], [-3.965, 2.033, -8.42], [-0.054, 6.043, -8.517], [-8.112, 2.03, -8.491], [-4.013, -0.05, -7.11], [0.01, 4.004, -7.125], [-3.978, 4.03, -7.027], [-8.045, -0.018, -7.116], [-12.041, -3.993, -7.102], [-8.071, 4.017, -7.06], [-10.039, -0.005, -5.682], [-10.061, 4.018, -5.652], [-6.029, -0.011, -5.695], [-6.031, 4.018, -5.672], [-2.009, -0.003, -5.682], [-1.967, 4.016, -5.655], [-10.037, -2.007, -4.256], [-10.037, 2.007, -4.256], [-6.022, 6.022, -4.256], [-6.022, 2.007, -4.256], [-2.007, 6.022, -4.256], [-2.007, 2.007, -4.256], [-8.029, -2.007, -2.844], [-8.029, 2.007, -2.844], [-4.015, 6.022, -2.844], [-4.015, 2.007, -2.844], [-12.044, 2.007, -2.844], [-12.044, -2.007, -2.844], [-8.029, 0.0, -1.422], [-8.029, 4.015, -1.422], [-4.015, 0.0, -1.422], [-4.015, 4.015, -1.422], [0.0, 0.0, -1.422], [0.0, 4.015, -1.422], [-10.037, 0.0, 0.0], [-10.037, 4.015, 0.0], [-6.022, 0.0, 0.0], [-6.022, 4.015, 0.0], [-2.007, 0.0, 0.0], [-2.007, 4.015, 0.0], [-10.037, -2.007, 1.411], [-10.037, 2.007, 1.411], [-6.022, 6.022, 1.411], [-6.022, 2.007, 1.411], [-2.007, 6.022, 1.411], [-2.007, 2.007, 1.411], [-8.029, -2.007, 2.822], [-8.029, 2.007, 2.822], [-4.015, 6.022, 2.822], [-4.015, 2.007, 2.822], [-12.044, 2.007, 2.822], [-12.044, -2.007, 2.822], [-8.029, 0.0, 4.245], [-8.029, 4.015, 4.245], [-4.015, 0.0, 4.245], [-4.015, 4.015, 4.245], [0.0, 0.0, 4.245], [0.0, 4.015, 4.245], [-10.037, 0.031, 5.666], [-10.037, 4.132, 5.64], [-6.009, -0.061, 5.67], [-6.013, 4.009, 5.666], [-2.016, -0.007, 5.666], [-2.019, 3.955, 5.67], [-10.037, 2.115, 6.983], [-5.934, 1.97, 7.027], [-2.089, 5.985, 7.029], [-5.962, 5.978, 7.148], [-10.037, -1.936, 7.16], [-2.064, 1.963, 7.147], [-0.04, 6.082, 8.323], [-7.985, 2.066, 8.316], [-0.021, 2.009, 8.576], [-8.007, -2.006, 8.577], [-3.965, 5.967, 8.597], [-4.058, 1.957, 8.597], [-11.309, 0.21, 9.663], [-8.762, 0.214, 9.662], [-0.05, 7.879, 9.967], [-7.97, 3.858, 9.963], [-4.418, -0.056, 10.056], [-3.594, 3.958, 10.064], [-10.033, 2.787, 11.068], [-0.471, 2.383, 11.41], [-7.551, -1.64, 11.401], [-10.031, -2.343, 12.156], [-7.257, 1.029, 12.142], [-0.757, 5.046, 12.179], [-2.651, 1.074, 12.248], [-5.367, 5.085, 12.244], [-10.031, 0.432, 12.289], [-7.974, 3.621, 12.759], [-0.051, 7.64, 12.763], [-4.962, -0.223, 12.81], [-3.058, 3.795, 12.826], [-7.68, -0.258, 14.198], [-0.35, 3.757, 14.238], [-11.207, -2.221, 14.321], [-8.854, -2.231, 14.324], [-6.496, 5.77, 14.346], [-1.522, 1.749, 14.359], [-5.335, 3.728, 14.386], [-2.684, -0.287, 14.38], [-1.66, 5.69, 14.426], [-6.364, 1.674, 14.402], [-3.968, 1.783, 14.452], [-4.054, 5.803, 14.451], [-11.22, 1.746, 14.503], [-8.854, 1.745, 14.498], [-10.034, 3.758, 14.557], [-7.611, 3.738, 15.821], [-0.417, 7.75, 15.818], [-5.222, -0.268, 15.789], [-2.797, 3.743, 15.802], [-10.036, -0.256, 15.8], [-0.406, 5.064, 16.384], [-10.038, -2.828, 16.39], [-5.259, 5.12, 16.36], [-2.758, 1.092, 16.367], [-7.613, 1.049, 16.356], [-5.22, 2.431, 16.844], [-2.799, 6.438, 16.85], [-10.039, 2.413, 16.921], [-7.63, -1.593, 16.791], [-0.393, 2.411, 16.819], [-2.805, 2.439, 18.349], [-0.397, 6.458, 18.384], [-7.625, 2.458, 18.355], [-5.224, -1.563, 18.354], [-10.035, -1.553, 18.431], [-4.004, 4.434, 18.357], [-1.591, 0.414, 18.411], [-8.827, 4.46, 18.387], [-6.424, 0.428, 18.369], [-11.237, 0.416, 18.426], [-1.602, 4.429, 18.402], [-11.246, -3.58, 18.39], [-6.438, 4.445, 18.364], [-4.022, 0.413, 18.362], [-8.838, 0.429, 18.389], [-5.228, 2.407, 19.828], [-2.802, 6.407, 19.859], [-10.023, 2.456, 19.851], [-7.639, -1.554, 19.794], [-0.405, 2.411, 19.86], [-2.802, 3.747, 20.341], [-0.355, 7.778, 20.407], [-7.623, 3.853, 20.369], [-5.254, -0.203, 20.357], [-10.018, -0.155, 20.432], [-7.642, 1.118, 20.837], [-5.239, 5.101, 20.767], [-0.351, 5.116, 20.897], [-10.066, -2.89, 20.876], [-2.801, 1.05, 20.804]]}}, {"contact_face": "(111)", "contact_strains_percent": [-0.2, -3.9], "area_angstrom2": 96.7, "formula": "Al24As54Cu73Ga24Zr22", "electron_barrier_eV": 0.72, "hole_barrier_eV": 1.02, "interface_energy_J_per_m2": 0.44, "rough_electron_barriers_at_the_semiconductors_upper_and_lower_faces_from_the_field_in_its_middle_eV": [0.96, 0.49], "k_mesh": [4, 2, 1], "largest_force_eV_per_angstrom": 0.113, "relaxation_settled": true, "thickest_mixed_layer_angstrom": 1.1, "contact_atoms": 95, "contact_atoms_over_3.6_angstrom_from_the_semiconductors": 58, "structure_from_the_learned_potential": {"lattice_angstrom": [[-8.029, 0.0, 0.0], [-4.015, -12.044, 0.0], [4.803, 5.394, 37.384]], "species": ["Cu", "Cu", "Cu", "Cu", "Cu", "Cu", "Cu", "Cu", "Cu", "Cu", "Cu", "Cu", "Cu", "Cu", "Cu", "Cu", "Cu", "Cu", "Cu", "Cu", "Cu", "Cu", "Cu", "Zr", "Zr", "Zr", "Zr", "Zr", "As", "As", "As", "As", "As", "As", "Al", "Al", "Al", "Al", "Al", "Al", "As", "As", "As", "As", "As", "As", "Ga", "Ga", "Ga", "Ga", "Ga", "Ga", "As", "As", "As", "As", "As", "As", "Al", "Al", "Al", "Al", "Al", "Al", "As", "As", "As", "As", "As", "As", "Ga", "Ga", "Ga", "Ga", "Ga", "Ga", "As", "As", "As", "As", "As", "As", "Al", "Al", "Al", "Al", "Al", "Al", "As", "As", "As", "As", "As", "As", "Ga", "Ga", "Ga", "Ga", "Ga", "Ga", "As", "As", "As", "As", "As", "As", "Al", "Al", "Al", "Al", "Al", "Al", "As", "As", "As", "As", "As", "As", "Ga", "Ga", "Ga", "Ga", "Ga", "Ga", "Zr", "As", "Zr", "As", "As", "As", "As", "As", "Zr", "Zr", "Zr", "Zr", "Zr", "Cu", "Cu", "Cu", "Cu", "Cu", "Cu", "Cu", "Cu", "Cu", "Cu", "Cu", "Cu", "Cu", "Cu", "Cu", "Cu", "Cu", "Cu", "Cu", "Cu", "Cu", "Cu", "Cu", "Cu", "Cu", "Zr", "Zr", "Zr", "Zr", "Zr", "Cu", "Cu", "Cu", "Cu", "Cu", "Cu", "Cu", "Cu", "Cu", "Cu", "Cu", "Cu", "Cu", "Cu", "Cu", "Cu", "Cu", "Cu", "Cu", "Cu", "Cu", "Cu", "Cu", "Cu", "Cu", "Zr", "Zr", "Zr", "Zr", "Zr"], "cartesian_positions_angstrom": [[-1.648, -3.661, -15.227], [-3.609, -9.634, -15.112], [-3.654, -4.905, -15.185], [-3.65, -2.466, -15.134], [-11.773, -12.058, -15.118], [-7.662, -2.419, -15.144], [-7.622, -4.903, -15.138], [-7.826, -9.68, -15.05], [-3.566, -7.322, -15.08], [-5.699, -1.276, -15.04], [-5.68, -6.159, -15.06], [-7.82, -7.319, -15.033], [-7.68, -12.073, -14.946], [-5.722, -10.77, -14.774], [-9.759, -8.502, -13.997], [-9.779, -11.078, -13.904], [-5.73, -8.404, -13.909], [-5.547, -3.776, -13.928], [-9.624, -5.915, -13.922], [-1.65, -1.256, -13.846], [-2.967, -3.757, -13.218], [-7.247, -1.036, -13.028], [-7.076, -6.236, -13.024], [-8.193, -3.628, -12.838], [-4.135, -6.234, -12.649], [-4.31, -1.484, -12.646], [-3.986, -10.059, -12.483], [-7.82, -9.963, -12.403], [-6.024, -12.045, -11.605], [-10.088, -8.102, -11.551], [-5.945, -8.117, -11.476], [-5.907, -4.042, -11.484], [-9.978, -11.738, -11.428], [-2.116, -4.074, -11.105], [-5.982, -1.95, -10.041], [-5.977, -6.052, -9.985], [-5.999, -10.126, -9.922], [-2.055, -1.917, -9.923], [-10.06, -6.178, -9.916], [-10.065, -9.876, -9.822], [-8.005, -1.975, -8.617], [-8.004, -6.048, -8.59], [-4.048, -1.949, -8.517], [-8.01, -10.004, -8.506], [-4.024, -6.076, -8.5], [-4.041, -10.047, -8.458], [-8.011, -4.005, -7.161], [-4.007, -4.008, -7.112], [-8.017, -0.042, -7.081], [-8.043, -12.03, -7.066], [-8.007, -7.991, -7.079], [-4.045, -8.023, -7.036], [-10.03, -8.031, -5.682], [-1.984, -4.011, -5.714], [-6.036, -8.031, -5.645], [-6.023, -4.014, -5.704], [-10.041, -12.04, -5.663], [-6.018, -12.046, -5.681], [-10.037, -10.037, -4.256], [-2.007, -6.022, -4.256], [-6.022, -10.037, -4.256], [-6.022, -6.022, -4.256], [-6.022, -2.007, -4.256], [-2.007, -2.007, -4.256], [-8.029, -10.037, -2.844], [-8.029, -6.022, -2.844], [-4.015, -10.037, -2.844], [-4.015, -6.022, -2.844], [-4.015, -2.007, -2.844], [-8.029, -2.007, -2.844], [-8.029, -8.029, -1.422], [-8.029, -4.015, -1.422], [-4.015, -8.029, -1.422], [-4.015, -4.015, -1.422], [-8.029, -12.044, -1.422], [0.0, 0.0, -1.422], [-10.037, -8.029, 0.0], [-2.007, -4.015, 0.0], [-6.022, -8.029, 0.0], [-6.022, -4.015, 0.0], [-10.037, -12.044, 0.0], [-6.022, -12.044, 0.0], [-10.037, -10.037, 1.411], [-2.007, -6.022, 1.411], [-6.022, -10.037, 1.411], [-6.022, -6.022, 1.411], [-6.022, -2.007, 1.411], [-2.007, -2.007, 1.411], [-8.029, -10.037, 2.822], [-8.029, -6.022, 2.822], [-4.015, -10.037, 2.822], [-4.015, -6.022, 2.822], [-4.015, -2.007, 2.822], [-8.029, -2.007, 2.822], [-8.029, -8.029, 4.245], [-8.029, -4.015, 4.245], [-4.015, -8.029, 4.245], [-4.015, -4.015, 4.245], [-8.029, -12.044, 4.245], [0.0, 0.0, 4.245], [-10.039, -8.061, 5.696], [-2.011, -4.097, 5.635], [-6.004, -8.022, 5.736], [-6.012, -4.008, 5.68], [-10.047, -12.023, 5.671], [-6.023, -12.001, 5.654], [-2.074, -2.044, 6.902], [-6.1, -1.977, 7.06], [-2.006, -6.073, 7.108], [-10.026, -10.053, 7.132], [-5.985, -5.978, 7.134], [-6.041, -10.042, 7.165], [-8.183, -2.078, 8.325], [-4.025, -1.866, 8.323], [-8.016, -6.149, 8.548], [-3.99, -10.088, 8.618], [-3.96, -5.978, 8.628], [-8.049, -10.052, 8.68], [-8.19, -4.025, 9.803], [-3.113, -0.088, 9.776], [-4.074, -3.72, 9.831], [-7.11, -8.067, 9.878], [-0.547, -0.246, 9.972], [-4.52, -8.003, 10.155], [-10.531, -10.305, 10.994], [-6.277, -3.094, 11.025], [-2.355, -5.522, 11.201], [-4.723, -0.298, 11.932], [-8.86, -7.818, 11.993], [-1.323, -3.014, 12.094], [-4.854, -5.734, 12.222], [-4.855, -10.484, 12.23], [-7.418, -1.035, 12.523], [-4.016, -3.065, 12.608], [-7.413, -5.113, 12.616], [-7.432, -10.113, 12.761], [-3.582, -8.038, 12.878], [-3.554, -0.652, 14.206], [-9.522, -11.489, 14.205], [-9.527, -6.647, 14.209], [-1.586, -4.29, 14.23], [-7.528, -7.841, 14.24], [-3.541, -5.497, 14.306], [-1.62, -1.914, 14.299], [-11.521, -10.404, 14.284], [-5.494, -11.614, 14.308], [-9.542, -9.111, 14.299], [-7.588, -3.079, 14.39], [-5.54, -6.731, 14.372], [-5.534, -9.122, 14.398], [-5.576, -4.285, 14.442], [-5.604, -1.87, 14.432], [-7.567, -5.5, 15.699], [-3.572, -3.091, 15.717], [-7.56, -0.684, 15.723], [-7.534, -10.324, 15.676], [-3.527, -7.902, 15.784], [-4.886, -0.632, 16.272], [-4.858, -10.356, 16.284], [-8.916, -7.862, 16.242], [-4.897, -5.514, 16.341], [-8.98, -3.116, 16.292], [-2.22, -5.494, 16.731], [-6.251, -3.095, 16.821], [-2.227, -0.684, 16.726], [-10.212, -10.308, 16.716], [-6.237, -7.903, 16.765], [-2.267, -3.088, 18.299], [-6.255, -0.681, 18.26], [-6.242, -10.312, 18.231], [-10.27, -7.905, 18.258], [-6.273, -5.502, 18.328], [-4.235, -1.887, 18.278], [-4.214, -11.534, 18.279], [-8.238, -9.105, 18.263], [-4.239, -6.71, 18.323], [-8.276, -4.304, 18.294], [-4.252, -4.286, 18.32], [-8.271, -1.883, 18.269], [-8.237, -11.507, 18.283], [-4.212, -9.107, 18.282], [-8.255, -6.69, 18.287], [-2.263, -5.493, 19.712], [-6.299, -3.095, 19.734], [-2.207, -0.666, 19.705], [-10.209, -10.316, 19.71], [-6.23, -7.904, 19.751], [-3.655, -3.094, 20.308], [-7.605, -0.743, 20.248], [-7.541, -10.3, 20.222], [-3.578, -7.872, 20.285], [-7.68, -5.461, 20.302], [-8.936, -7.847, 20.736], [-4.924, -5.486, 20.788], [-8.982, -3.107, 20.785], [-4.891, -0.719, 20.714], [-4.86, -10.327, 20.691]]}, "structure_relaxed_in_r2scan": {"lattice_angstrom": [[-8.029, 0.0, 0.0], [-4.015, -12.044, 0.0], [4.834, 5.407, 37.412]], "species": ["Cu", "Cu", "Cu", "Cu", "Cu", "Cu", "Cu", "Cu", "Cu", "Cu", "Cu", "Cu", "Cu", "Cu", "Cu", "Cu", "Cu", "Cu", "Cu", "Cu", "Cu", "Cu", "Cu", "Zr", "Zr", "Zr", "Zr", "Zr", "As", "As", "As", "As", "As", "As", "Al", "Al", "Al", "Al", "Al", "Al", "As", "As", "As", "As", "As", "As", "Ga", "Ga", "Ga", "Ga", "Ga", "Ga", "As", "As", "As", "As", "As", "As", "Al", "Al", "Al", "Al", "Al", "Al", "As", "As", "As", "As", "As", "As", "Ga", "Ga", "Ga", "Ga", "Ga", "Ga", "As", "As", "As", "As", "As", "As", "Al", "Al", "Al", "Al", "Al", "Al", "As", "As", "As", "As", "As", "As", "Ga", "Ga", "Ga", "Ga", "Ga", "Ga", "As", "As", "As", "As", "As", "As", "Al", "Al", "Al", "Al", "Al", "Al", "As", "As", "As", "As", "As", "As", "Ga", "Ga", "Ga", "Ga", "Ga", "Ga", "Zr", "As", "Zr", "As", "As", "As", "As", "As", "Zr", "Zr", "Zr", "Zr", "Zr", "Cu", "Cu", "Cu", "Cu", "Cu", "Cu", "Cu", "Cu", "Cu", "Cu", "Cu", "Cu", "Cu", "Cu", "Cu", "Cu", "Cu", "Cu", "Cu", "Cu", "Cu", "Cu", "Cu", "Cu", "Cu", "Zr", "Zr", "Zr", "Zr", "Zr", "Cu", "Cu", "Cu", "Cu", "Cu", "Cu", "Cu", "Cu", "Cu", "Cu", "Cu", "Cu", "Cu", "Cu", "Cu", "Cu", "Cu", "Cu", "Cu", "Cu", "Cu", "Cu", "Cu", "Cu", "Cu", "Zr", "Zr", "Zr", "Zr", "Zr"], "cartesian_positions_angstrom": [[-1.668, -3.682, -15.235], [-3.622, -9.646, -15.12], [-3.678, -4.915, -15.19], [-3.677, -2.503, -15.148], [-11.791, -12.074, -15.108], [-7.677, -2.434, -15.138], [-7.636, -4.922, -15.163], [-7.84, -9.7, -15.061], [-3.567, -7.354, -15.122], [-5.712, -1.28, -15.058], [-5.699, -6.177, -15.089], [-7.837, -7.336, -15.06], [-7.693, -12.089, -14.949], [-5.737, -10.806, -14.764], [-9.766, -8.526, -13.993], [-9.801, -11.067, -13.907], [-5.753, -8.441, -13.932], [-5.576, -3.776, -13.917], [-9.638, -5.97, -13.934], [-1.656, -1.329, -13.856], [-2.948, -3.778, -13.211], [-7.222, -1.094, -13.04], [-7.079, -6.282, -13.048], [-8.256, -3.717, -12.854], [-4.163, -6.193, -12.76], [-4.28, -1.515, -12.69], [-4.0, -10.063, -12.501], [-7.837, -9.954, -12.417], [-6.023, -12.039, -11.612], [-10.07, -8.086, -11.576], [-5.932, -8.121, -11.501], [-5.927, -3.968, -11.474], [-9.964, -11.767, -11.439], [-2.16, -4.002, -11.048], [-5.946, -1.924, -10.009], [-5.96, -6.029, -10.029], [-5.999, -10.126, -9.909], [-2.041, -1.856, -9.89], [-10.052, -6.156, -9.941], [-10.06, -9.88, -9.858], [-7.982, -1.952, -8.591], [-7.986, -6.042, -8.602], [-4.028, -1.942, -8.462], [-8.018, -10.009, -8.499], [-4.019, -6.063, -8.502], [-4.028, -10.039, -8.462], [-8.006, -4.004, -7.175], [-4.004, -4.013, -7.105], [-8.01, -0.025, -7.077], [-8.044, -12.022, -7.045], [-8.0, -7.986, -7.097], [-4.042, -8.012, -7.048], [-10.026, -8.027, -5.682], [-1.977, -4.013, -5.708], [-6.033, -8.029, -5.644], [-6.025, -4.016, -5.696], [-10.042, -12.034, -5.645], [-6.013, -12.041, -5.668], [-10.037, -10.037, -4.256], [-2.007, -6.022, -4.256], [-6.022, -10.037, -4.256], [-6.022, -6.022, -4.256], [-6.022, -2.007, -4.256], [-2.007, -2.007, -4.256], [-8.029, -10.037, -2.844], [-8.029, -6.022, -2.844], [-4.015, -10.037, -2.844], [-4.015, -6.022, -2.844], [-4.015, -2.007, -2.844], [-8.029, -2.007, -2.844], [-8.029, -8.029, -1.422], [-8.029, -4.015, -1.422], [-4.015, -8.029, -1.422], [-4.015, -4.015, -1.422], [-8.029, -12.044, -1.422], [0.0, 0.0, -1.422], [-10.037, -8.029, 0.0], [-2.007, -4.015, 0.0], [-6.022, -8.029, 0.0], [-6.022, -4.015, 0.0], [-10.037, -12.044, 0.0], [-6.022, -12.044, 0.0], [-10.037, -10.037, 1.411], [-2.007, -6.022, 1.411], [-6.022, -10.037, 1.411], [-6.022, -6.022, 1.411], [-6.022, -2.007, 1.411], [-2.007, -2.007, 1.411], [-8.029, -10.037, 2.822], [-8.029, -6.022, 2.822], [-4.015, -10.037, 2.822], [-4.015, -6.022, 2.822], [-4.015, -2.007, 2.822], [-8.029, -2.007, 2.822], [-8.029, -8.029, 4.245], [-8.029, -4.015, 4.245], [-4.015, -8.029, 4.245], [-4.015, -4.015, 4.245], [-8.029, -12.044, 4.245], [0.0, 0.0, 4.245], [-10.039, -8.076, 5.677], [-2.017, -4.109, 5.625], [-6.003, -8.025, 5.708], [-6.014, -4.009, 5.656], [-10.048, -12.023, 5.658], [-6.02, -12.002, 5.637], [-2.081, -2.049, 6.898], [-6.093, -1.987, 7.054], [-2.009, -6.096, 7.108], [-10.01, -10.058, 7.146], [-5.97, -5.978, 7.114], [-6.015, -10.043, 7.153], [-8.178, -2.112, 8.314], [-4.028, -1.86, 8.322], [-7.995, -6.177, 8.499], [-3.974, -10.102, 8.609], [-3.97, -5.991, 8.612], [-8.008, -10.071, 8.648], [-8.228, -4.082, 9.792], [-3.066, -0.087, 9.81], [-3.988, -3.721, 9.828], [-7.094, -8.079, 9.883], [-0.469, -0.28, 9.942], [-4.474, -8.011, 10.12], [-10.546, -10.28, 11.096], [-6.29, -3.077, 10.987], [-2.322, -5.508, 11.256], [-4.756, -0.273, 11.92], [-8.897, -7.817, 11.971], [-1.36, -2.98, 12.127], [-4.825, -5.674, 12.227], [-4.88, -10.505, 12.236], [-7.41, -1.067, 12.494], [-4.039, -3.022, 12.606], [-7.402, -5.081, 12.602], [-7.449, -10.076, 12.765], [-3.63, -8.012, 12.874], [-3.568, -0.621, 14.192], [-9.535, -11.471, 14.198], [-9.536, -6.63, 14.178], [-1.569, -4.293, 14.194], [-7.534, -7.818, 14.201], [-3.545, -5.466, 14.301], [-1.655, -1.914, 14.32], [-11.529, -10.397, 14.255], [-5.501, -11.614, 14.309], [-9.562, -9.091, 14.288], [-7.596, -3.054, 14.399], [-5.548, -6.711, 14.367], [-5.556, -9.112, 14.406], [-5.587, -4.259, 14.465], [-5.614, -1.848, 14.451], [-7.575, -5.498, 15.691], [-3.559, -3.079, 15.702], [-7.574, -0.662, 15.711], [-7.546, -10.316, 15.671], [-3.536, -7.889, 15.766], [-4.876, -0.612, 16.274], [-4.868, -10.344, 16.278], [-8.918, -7.854, 16.229], [-4.894, -5.51, 16.34], [-8.983, -3.115, 16.294], [-2.212, -5.493, 16.723], [-6.244, -3.091, 16.832], [-2.22, -0.674, 16.751], [-10.224, -10.302, 16.71], [-6.246, -7.88, 16.768], [-2.263, -3.088, 18.311], [-6.258, -0.675, 18.254], [-6.248, -10.314, 18.236], [-10.267, -7.899, 18.256], [-6.272, -5.498, 18.332], [-4.236, -1.889, 18.294], [-4.21, -11.522, 18.291], [-8.242, -9.098, 18.281], [-4.234, -6.704, 18.332], [-8.269, -4.3, 18.308], [-4.243, -4.287, 18.335], [-8.265, -1.88, 18.282], [-8.243, -11.5, 18.302], [-4.216, -9.098, 18.286], [-8.257, -6.68, 18.303], [-2.252, -5.489, 19.75], [-6.274, -3.094, 19.738], [-2.193, -0.694, 19.753], [-10.214, -10.311, 19.749], [-6.22, -7.887, 19.772], [-3.643, -3.097, 20.33], [-7.598, -0.738, 20.268], [-7.54, -10.289, 20.245], [-3.573, -7.873, 20.303], [-7.67, -5.468, 20.334], [-8.924, -7.85, 20.755], [-4.924, -5.498, 20.773], [-8.947, -3.12, 20.773], [-4.885, -0.696, 20.711], [-4.865, -10.32, 20.691]]}}, {"contact_face": "(110)", "contact_strains_percent": [1.9, -3.9], "area_angstrom2": 96.7, "formula": "Al24As54Cu89Ga24Zr20", "electron_barrier_eV": 0.73, "hole_barrier_eV": 1.01, "interface_energy_J_per_m2": 0.62, "rough_electron_barriers_at_the_semiconductors_upper_and_lower_faces_from_the_field_in_its_middle_eV": [0.65, 0.8], "k_mesh": [4, 2, 1], "largest_force_eV_per_angstrom": 0.078, "relaxation_settled": true, "thickest_mixed_layer_angstrom": 0.1, "contact_atoms": 109, "contact_atoms_over_3.6_angstrom_from_the_semiconductors": 74, "structure_from_the_learned_potential": {"lattice_angstrom": [[8.029, 0.0, 0.0], [0.0, 12.044, 0.0], [1.649, 1.515, 39.044]], "species": ["Cu", "Cu", "Cu", "Cu", "Zr", "Cu", "Zr", "Cu", "Cu", "Zr", "Cu", "Cu", "Cu", "Cu", "Cu", "Cu", "Cu", "Cu", "Cu", "Cu", "Cu", "Cu", "Zr", "Zr", "Cu", "Cu", "Cu", "Zr", "Cu", "Cu", "As", "As", "Zr", "As", "As", "As", "As", "Al", "Al", "Al", "Al", "Al", "Al", "As", "As", "As", "As", "As", "As", "Ga", "Ga", "Ga", "Ga", "Ga", "Ga", "As", "As", "As", "As", "As", "As", "Al", "Al", "Al", "Al", "Al", "Al", "As", "As", "As", "As", "As", "As", "Ga", "Ga", "Ga", "Ga", "Ga", "Ga", "As", "As", "As", "As", "As", "As", "Al", "Al", "Al", "Al", "Al", "Al", "As", "As", "As", "As", "As", "As", "Ga", "Ga", "Ga", "Ga", "Ga", "Ga", "As", "As", "As", "As", "As", "As", "Al", "Al", "Al", "Al", "Al", "Al", "As", "As", "As", "As", "As", "As", "Ga", "Ga", "Ga", "Ga", "Ga", "Ga", "As", "As", "As", "As", "As", "As", "Zr", "Cu", "Cu", "Cu", "Cu", "Cu", "Cu", "Cu", "Cu", "Cu", "Zr", "Cu", "Cu", "Zr", "Cu", "Zr", "Cu", "Cu", "Cu", "Cu", "Cu", "Cu", "Cu", "Cu", "Cu", "Cu", "Cu", "Cu", "Cu", "Cu", "Cu", "Cu", "Cu", "Zr", "Zr", "Zr", "Cu", "Cu", "Cu", "Cu", "Cu", "Cu", "Cu", "Cu", "Cu", "Cu", "Cu", "Cu", "Cu", "Cu", "Cu", "Zr", "Zr", "Zr", "Cu", "Cu", "Cu", "Cu", "Cu", "Cu", "Cu", "Cu", "Cu", "Cu", "Cu", "Cu", "Cu", "Cu", "Cu", "Zr", "Zr", "Zr", "Cu", "Cu", "Cu", "Cu", "Cu", "Cu"], "cartesian_positions_angstrom": [[2.689, 3.159, -15.667], [0.07, 2.635, -15.616], [1.445, 0.626, -15.611], [8.034, 7.141, -15.533], [5.336, 2.082, -15.583], [6.72, 4.579, -15.501], [8.032, 10.13, -15.539], [5.393, 6.615, -15.455], [2.75, 10.648, -15.464], [2.704, 6.08, -15.48], [4.048, 8.646, -15.376], [5.344, 11.109, -15.458], [7.474, 0.607, -14.424], [0.734, 4.592, -14.291], [3.41, 0.627, -14.287], [6.099, 8.64, -14.188], [4.702, 4.42, -14.197], [1.958, 8.73, -14.138], [1.304, 11.192, -13.443], [6.8, 2.961, -13.358], [4.008, 7.192, -13.258], [5.49, 0.691, -13.297], [1.518, 2.183, -13.254], [6.738, 6.046, -13.183], [1.359, 6.614, -13.125], [6.802, 10.682, -13.133], [2.784, 4.694, -12.977], [3.981, 10.297, -12.798], [0.032, 8.642, -12.728], [7.774, 0.584, -11.978], [5.874, 8.135, -11.609], [2.203, 8.197, -11.523], [4.214, 2.055, -11.436], [5.799, 4.224, -11.406], [2.104, 0.107, -11.27], [5.669, 11.849, -11.091], [2.01, 3.771, -10.954], [7.711, 2.741, -10.922], [2.066, 6.11, -10.043], [5.987, 6.194, -9.928], [1.958, 10.075, -9.915], [5.933, 9.865, -9.812], [2.154, 1.863, -9.323], [0.03, 6.097, -8.608], [4.404, 1.961, -8.548], [4.002, 6.04, -8.531], [7.992, 9.996, -8.516], [7.933, 2.032, -8.513], [3.929, 9.966, -8.447], [4.052, 3.969, -7.14], [0.025, 4.069, -7.122], [4.041, 12.036, -7.109], [7.969, 12.025, -7.104], [-0.0, 8.013, -7.074], [3.973, 7.988, -7.032], [6.008, -0.014, -5.65], [6.046, 4.031, -5.686], [6.014, 8.024, -5.667], [1.995, 0.007, -5.71], [2.039, 4.02, -5.702], [1.978, 8.018, -5.639], [6.022, 10.037, -4.256], [6.022, 2.007, -4.256], [6.022, 6.022, -4.256], [2.007, 10.037, -4.256], [2.007, 2.007, -4.256], [2.007, 6.022, -4.256], [0.0, 10.037, -2.844], [0.0, 2.007, -2.844], [0.0, 6.022, -2.844], [4.015, 10.037, -2.844], [4.015, 2.007, -2.844], [4.015, 6.022, -2.844], [0.0, 0.0, -1.422], [8.029, 4.015, -1.422], [8.029, 8.029, -1.422], [4.015, 12.044, -1.422], [4.015, 4.015, -1.422], [4.015, 8.029, -1.422], [6.022, 0.0, 0.0], [6.022, 4.015, 0.0], [6.022, 8.029, 0.0], [2.007, 0.0, 0.0], [2.007, 4.015, 0.0], [2.007, 8.029, 0.0], [6.022, 10.037, 1.411], [6.022, 2.007, 1.411], [6.022, 6.022, 1.411], [2.007, 10.037, 1.411], [2.007, 2.007, 1.411], [2.007, 6.022, 1.411], [0.0, 10.037, 2.822], [0.0, 2.007, 2.822], [0.0, 6.022, 2.822], [4.015, 10.037, 2.822], [4.015, 2.007, 2.822], [4.015, 6.022, 2.822], [0.0, 0.0, 4.245], [8.029, 4.015, 4.245], [8.029, 8.029, 4.245], [4.015, 12.044, 4.245], [4.015, 4.015, 4.245], [4.015, 8.029, 4.245], [6.028, -0.012, 5.678], [6.023, 4.019, 5.682], [6.024, 8.026, 5.682], [2.003, -0.004, 5.678], [2.008, 4.013, 5.692], [2.006, 8.027, 5.681], [5.986, 2.001, 7.062], [2.011, 10.035, 7.076], [6.045, 10.028, 7.085], [5.983, 6.026, 7.088], [2.026, 1.994, 7.085], [2.028, 6.029, 7.09], [4.028, 10.067, 8.457], [8.005, 2.012, 8.454], [8.015, 5.986, 8.488], [4.016, 2.003, 8.523], [4.005, 6.009, 8.554], [0.026, 9.988, 8.562], [4.038, 8.095, 9.853], [8.018, 0.065, 9.875], [4.087, 12.022, 9.913], [7.977, 3.986, 9.914], [0.035, 7.896, 9.959], [3.938, 3.984, 9.985], [2.045, 0.024, 11.369], [5.981, 4.013, 11.355], [1.888, 3.918, 11.372], [6.038, 11.934, 11.469], [5.962, 8.161, 11.465], [2.162, 8.04, 11.475], [0.116, 10.007, 11.882], [5.537, 1.977, 12.498], [2.539, 5.965, 12.495], [3.117, 10.036, 12.484], [0.984, 1.947, 12.548], [6.086, 6.019, 12.578], [5.619, 10.087, 13.117], [3.189, 2.224, 13.586], [0.37, 6.199, 13.668], [4.499, 0.092, 13.679], [4.275, 7.682, 13.804], [1.739, 4.121, 13.792], [7.029, 8.157, 13.793], [7.08, 3.695, 13.874], [7.158, 0.677, 13.978], [1.793, 11.781, 14.064], [1.561, 8.665, 14.002], [4.344, 4.706, 14.055], [7.639, 10.243, 14.767], [3.79, 10.11, 14.893], [5.053, 2.101, 14.937], [2.323, 6.123, 14.986], [1.091, 2.124, 15.007], [6.37, 6.128, 14.995], [0.342, 4.634, 16.291], [3.021, 0.651, 16.392], [5.648, 8.625, 16.224], [5.72, 4.129, 16.237], [0.334, 0.109, 16.292], [3.012, 8.156, 16.2], [4.371, 6.152, 16.234], [7.064, 2.12, 16.21], [1.679, 10.132, 16.199], [3.022, 3.612, 16.237], [5.672, 11.627, 16.182], [0.29, 7.641, 16.202], [6.362, 6.111, 17.442], [1.02, 2.106, 17.429], [3.682, 10.138, 17.393], [2.336, 6.12, 17.433], [5.032, 2.07, 17.412], [7.66, 10.094, 17.376], [4.347, 4.669, 18.645], [7.003, 0.618, 18.642], [1.65, 8.661, 18.639], [1.702, 4.136, 18.658], [4.37, 0.104, 18.66], [7.045, 8.145, 18.661], [0.356, 6.13, 18.664], [3.047, 2.118, 18.656], [5.701, 10.14, 18.65], [7.035, 3.619, 18.651], [1.662, 11.627, 18.67], [4.349, 7.653, 18.656], [2.355, 6.132, 19.854], [5.039, 2.094, 19.841], [7.694, 10.115, 19.871], [6.365, 6.121, 19.884], [1.013, 2.075, 19.842], [3.676, 10.132, 19.891], [0.327, 4.659, 21.077], [3.003, 0.63, 21.08], [5.669, 8.663, 21.118], [5.711, 4.13, 21.056], [0.338, 0.095, 21.088], [3.039, 8.158, 21.099], [4.374, 6.139, 21.088], [7.059, 2.101, 21.05], [1.684, 10.132, 21.124], [3.023, 3.629, 21.054], [5.679, 11.633, 21.112], [0.33, 7.641, 21.105], [6.356, 6.114, 22.325], [1.029, 2.097, 22.236], [3.689, 10.106, 22.375], [2.329, 6.151, 22.288], [5.06, 2.059, 22.268], [7.658, 10.12, 22.357]]}, "structure_relaxed_in_r2scan": {"lattice_angstrom": [[8.029, 0.0, 0.0], [0.0, 12.044, 0.0], [1.634, 1.498, 39.068]], "species": ["Cu", "Cu", "Cu", "Cu", "Zr", "Cu", "Zr", "Cu", "Cu", "Zr", "Cu", "Cu", "Cu", "Cu", "Cu", "Cu", "Cu", "Cu", "Cu", "Cu", "Cu", "Cu", "Zr", "Zr", "Cu", "Cu", "Cu", "Zr", "Cu", "Cu", "As", "As", "Zr", "As", "As", "As", "As", "Al", "Al", "Al", "Al", "Al", "Al", "As", "As", "As", "As", "As", "As", "Ga", "Ga", "Ga", "Ga", "Ga", "Ga", "As", "As", "As", "As", "As", "As", "Al", "Al", "Al", "Al", "Al", "Al", "As", "As", "As", "As", "As", "As", "Ga", "Ga", "Ga", "Ga", "Ga", "Ga", "As", "As", "As", "As", "As", "As", "Al", "Al", "Al", "Al", "Al", "Al", "As", "As", "As", "As", "As", "As", "Ga", "Ga", "Ga", "Ga", "Ga", "Ga", "As", "As", "As", "As", "As", "As", "Al", "Al", "Al", "Al", "Al", "Al", "As", "As", "As", "As", "As", "As", "Ga", "Ga", "Ga", "Ga", "Ga", "Ga", "As", "As", "As", "As", "As", "As", "Zr", "Cu", "Cu", "Cu", "Cu", "Cu", "Cu", "Cu", "Cu", "Cu", "Zr", "Cu", "Cu", "Zr", "Cu", "Zr", "Cu", "Cu", "Cu", "Cu", "Cu", "Cu", "Cu", "Cu", "Cu", "Cu", "Cu", "Cu", "Cu", "Cu", "Cu", "Cu", "Cu", "Zr", "Zr", "Zr", "Cu", "Cu", "Cu", "Cu", "Cu", "Cu", "Cu", "Cu", "Cu", "Cu", "Cu", "Cu", "Cu", "Cu", "Cu", "Zr", "Zr", "Zr", "Cu", "Cu", "Cu", "Cu", "Cu", "Cu", "Cu", "Cu", "Cu", "Cu", "Cu", "Cu", "Cu", "Cu", "Cu", "Zr", "Zr", "Zr", "Cu", "Cu", "Cu", "Cu", "Cu", "Cu"], "cartesian_positions_angstrom": [[2.706, 3.153, -15.656], [0.087, 2.638, -15.62], [1.468, 0.632, -15.632], [8.053, 7.129, -15.526], [5.367, 2.086, -15.641], [6.73, 4.579, -15.499], [8.044, 10.162, -15.583], [5.401, 6.617, -15.456], [2.77, 10.658, -15.467], [2.728, 6.086, -15.533], [4.059, 8.655, -15.354], [5.358, 11.105, -15.47], [7.491, 0.605, -14.435], [0.748, 4.607, -14.303], [3.44, 0.666, -14.302], [6.145, 8.632, -14.199], [4.692, 4.422, -14.206], [1.93, 8.739, -14.158], [1.308, 11.184, -13.439], [6.786, 2.979, -13.357], [3.997, 7.223, -13.237], [5.52, 0.713, -13.314], [1.484, 2.147, -13.307], [6.73, 6.038, -13.209], [1.365, 6.633, -13.149], [6.808, 10.696, -13.164], [2.769, 4.684, -13.005], [3.988, 10.281, -12.903], [0.05, 8.662, -12.673], [7.763, 0.593, -11.96], [5.895, 8.103, -11.584], [2.225, 8.162, -11.495], [4.17, 2.041, -11.468], [5.757, 4.217, -11.407], [2.069, 0.12, -11.254], [5.629, 11.852, -11.11], [1.984, 3.8, -10.951], [7.706, 2.779, -10.924], [2.071, 6.116, -10.021], [5.991, 6.18, -9.923], [1.974, 10.072, -9.93], [5.925, 9.865, -9.842], [2.172, 1.89, -9.318], [0.032, 6.081, -8.588], [4.431, 1.954, -8.538], [4.005, 6.033, -8.504], [7.989, 9.998, -8.528], [7.936, 2.032, -8.513], [3.936, 9.972, -8.435], [4.046, 3.956, -7.142], [0.023, 4.054, -7.117], [4.036, 12.044, -7.104], [7.965, 12.021, -7.115], [-0.01, 8.018, -7.085], [3.968, 7.991, -7.029], [6.009, -0.012, -5.642], [6.04, 4.028, -5.679], [6.011, 8.025, -5.663], [1.988, 0.006, -5.704], [2.035, 4.021, -5.688], [1.97, 8.02, -5.636], [6.022, 10.037, -4.256], [6.022, 2.007, -4.256], [6.022, 6.022, -4.256], [2.007, 10.037, -4.256], [2.007, 2.007, -4.256], [2.007, 6.022, -4.256], [0.0, 10.037, -2.844], [0.0, 2.007, -2.844], [0.0, 6.022, -2.844], [4.015, 10.037, -2.844], [4.015, 2.007, -2.844], [4.015, 6.022, -2.844], [0.0, 0.0, -1.422], [8.029, 4.015, -1.422], [8.029, 8.029, -1.422], [4.015, 12.044, -1.422], [4.015, 4.015, -1.422], [4.015, 8.029, -1.422], [6.022, 0.0, 0.0], [6.022, 4.015, 0.0], [6.022, 8.029, 0.0], [2.007, 0.0, 0.0], [2.007, 4.015, 0.0], [2.007, 8.029, 0.0], [6.022, 10.037, 1.411], [6.022, 2.007, 1.411], [6.022, 6.022, 1.411], [2.007, 10.037, 1.411], [2.007, 2.007, 1.411], [2.007, 6.022, 1.411], [0.0, 10.037, 2.822], [0.0, 2.007, 2.822], [0.0, 6.022, 2.822], [4.015, 10.037, 2.822], [4.015, 2.007, 2.822], [4.015, 6.022, 2.822], [0.0, 0.0, 4.245], [8.029, 4.015, 4.245], [8.029, 8.029, 4.245], [4.015, 12.044, 4.245], [4.015, 4.015, 4.245], [4.015, 8.029, 4.245], [6.027, -0.009, 5.661], [6.02, 4.024, 5.668], [6.019, 8.028, 5.663], [2.001, -0.005, 5.663], [2.007, 4.018, 5.676], [2.005, 8.025, 5.663], [5.992, 2.003, 7.062], [2.001, 10.03, 7.074], [6.038, 10.028, 7.08], [5.974, 6.033, 7.093], [2.021, 1.998, 7.081], [2.026, 6.032, 7.098], [4.02, 10.069, 8.442], [8.009, 2.026, 8.451], [8.007, 5.997, 8.468], [4.015, 2.021, 8.506], [4.0, 6.023, 8.56], [0.01, 9.996, 8.534], [4.034, 8.11, 9.889], [8.018, 0.066, 9.866], [4.07, 12.039, 9.895], [7.95, 4.012, 9.906], [-0.001, 7.914, 9.946], [3.922, 3.993, 10.002], [2.066, 0.041, 11.375], [5.972, 4.007, 11.348], [1.853, 3.954, 11.353], [6.015, 11.913, 11.451], [5.98, 8.118, 11.454], [2.102, 8.053, 11.468], [0.122, 10.104, 11.96], [5.579, 1.956, 12.466], [2.553, 5.98, 12.487], [3.123, 10.046, 12.489], [1.051, 1.955, 12.53], [6.104, 6.007, 12.566], [5.602, 10.086, 13.106], [3.228, 2.245, 13.571], [0.366, 6.188, 13.69], [4.489, 0.093, 13.669], [4.279, 7.68, 13.875], [1.75, 4.133, 13.79], [7.028, 8.166, 13.798], [7.046, 3.69, 13.924], [7.178, 0.664, 13.964], [1.806, 11.792, 14.104], [1.567, 8.65, 13.998], [4.332, 4.726, 14.047], [7.626, 10.245, 14.774], [3.816, 10.112, 14.91], [5.06, 2.081, 14.936], [2.327, 6.134, 14.987], [1.091, 2.146, 15.002], [6.373, 6.135, 14.997], [0.353, 4.65, 16.263], [3.041, 0.655, 16.385], [5.658, 8.635, 16.236], [5.719, 4.122, 16.242], [0.343, 0.104, 16.296], [3.023, 8.156, 16.217], [4.38, 6.162, 16.251], [7.068, 2.114, 16.217], [1.681, 10.121, 16.205], [3.045, 3.632, 16.264], [5.691, 11.648, 16.244], [0.302, 7.661, 16.227], [6.376, 6.093, 17.437], [1.03, 2.097, 17.417], [3.688, 10.134, 17.39], [2.34, 6.115, 17.431], [5.04, 2.066, 17.414], [7.667, 10.088, 17.378], [4.365, 4.67, 18.652], [7.018, 0.618, 18.66], [1.66, 8.647, 18.668], [1.712, 4.125, 18.657], [4.38, 0.091, 18.661], [7.053, 8.133, 18.661], [0.368, 6.129, 18.677], [3.054, 2.108, 18.658], [5.707, 10.129, 18.656], [7.045, 3.619, 18.648], [1.671, 11.622, 18.673], [4.35, 7.665, 18.668], [2.368, 6.116, 19.863], [5.046, 2.074, 19.843], [7.704, 10.103, 19.872], [6.367, 6.113, 19.884], [1.022, 2.06, 19.84], [3.677, 10.121, 19.892], [0.337, 4.65, 21.085], [3.013, 0.602, 21.089], [5.674, 8.658, 21.135], [5.716, 4.118, 21.059], [0.346, 0.081, 21.092], [3.046, 8.144, 21.106], [4.382, 6.128, 21.106], [7.066, 2.09, 21.05], [1.686, 10.113, 21.137], [3.033, 3.627, 21.045], [5.686, 11.631, 21.099], [0.332, 7.641, 21.113], [6.368, 6.096, 22.333], [1.035, 2.089, 22.242], [3.702, 10.1, 22.376], [2.325, 6.132, 22.303], [5.062, 2.032, 22.272], [7.642, 10.098, 22.368]]}}], "notes_on_the_results": {"notes": ["in cells 1, 2 and 3 the two interfaces together are rich in the semiconductor's anions, as the search could choose among a face's endings and add atoms; a real contact with fewer to draw on could have another barrier", "the search could add or remove atoms at the chemical potentials given, as if from a reservoir, and the interface energy includes what that gained; had the two crystals been their only source, with pure elements left over or the alloy's proportions shifted, the same cells would give 0.88 J/m², or less if those elements reacted in turn", "along (001) this ordered alloy is a stack of pure planes, and the search tried only three of each face's four endings, so which parent compound's layer meets the contact, and a surplus of up to a plane, may come from that limit or from only a slight preference"]}, "run_times": ["structure search with the learned potential PET-MAD, 5 runs (186 to 211 atoms): 781 to 1,302 s each on 16 vCPUs (AMD EPYC, Intel Xeon).", "r²SCAN relaxation in our DFT code, 3 runs (197 to 211 atoms): 136 to 393 s each on 60 vCPUs (AMD EPYC, Intel Xeon).", "r²SCAN single point in our DFT code (198 atoms): 545 s on 60 vCPUs (AMD EPYC).", "r²SCAN single point in our DFT code, 2 runs (197 to 211 atoms): 126 to 208 s each on 60 vCPUs (AMD EPYC)."]}